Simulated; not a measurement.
{"formula": "Ti4ZnInN2", "space_group": "P-6m2", "property": "plasma frequency and Fermi velocity", "method": {"name": "r²SCAN", "program": "The DFT code and BoltzTraP2 26.3.1", "known_error": "In our tests on 28 metals, its plasma frequencies missed the measured ones by 13% in the median and were mostly too high, most of all in the magnets Fe and FeSn, at 1.7 and 2.6 times the measured."}, "notes": ["BoltzTraP2 interpolated the bands from 156 irreducible k-points. The sums over the Fermi surface are at 300 K, without spin–orbit coupling. The plasma frequency is Drude's, unscreened. All electrons are taken to have one mean free path λ, which isn't calculated. Correlations that make electrons heavier are left out."], "structure": {"cell": {"a": 3.045, "c": 13.604}, "sites": [["Ti", "2g", 0, 0, 0.3238], ["Ti", "2h", "1/3", "2/3", 0.1601], ["Zn", "1a", 0, 0, 0], ["In", "1d", "1/3", "2/3", 0.5], ["N", "2i", "2/3", "1/3", 0.2415]], "relaxed_in": "r²SCAN", "starting_structure": "a calculated one from the Open Quantum Materials Database"}, "values": {"plasma_frequency_eV": 2.45, "rms_fermi_velocity_1e5_m_per_s": 2.43, "resistivity_times_mean_free_path_1e-16_ohm_m2": 22.4, "lowest_plasma_frequency_eV": 1.99, "highest_plasma_frequency_eV": 2.65, "resistivity_times_mean_free_path_along_best_axis_1e-16_ohm_m2": 19.9, "resistivity_times_mean_free_path_along_worst_axis_1e-16_ohm_m2": 30.1}, "ground_state": {"method": "r²SCAN", "program": "dft", "energy_above_hull_meV_per_atom": 18, "magnetic_order": "none"}, "notes_on_the_results": {"notes": ["The plasma frequency is 2.65 eV in the ab plane and 1.99 along c, with a root mean square of 2.45. On their own k-mesh, these sums have 0.53 states per eV and atom at the Fermi level.", "The resistivity times λ is 19.9 × 10⁻¹⁶ Ω m² in the ab plane and 30.1 along c, with a harmonic mean of 22.4."]}, "run_times": {"this_property": ["r²SCAN single point with band energies, 2 runs (8 atoms, 507 k-points): 18 s (bands at 81 k-points) and 25 s (bands at 156 k-points) on 4 vCPUs (AMD EPYC).", "r²SCAN single point with band energies (8 atoms, 507 k-points, bands at 320 k-points): 12 s on 16 vCPUs (AMD EPYC).", "BoltzTraP2, band interpolation and Boltzmann transport, 2 runs (8 atoms, 6 bands): 3 s (81 irreducible k-points) and 3 s (156 irreducible k-points) on 4 vCPUs (AMD EPYC).", "Together these used 6.5 vCPU-minutes."]}}